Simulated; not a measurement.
{"formula": "Rb2WBr6", "space_group": "C2/m", "property": "surface energy and band edges", "of": {"face": "(1 1 0)", "termination": "RbBr3, with W at 1.48 Å beneath it as cut"}, "method": {"name": "r²SCAN+U+rVV10 (U = 3 eV on W) on a slab, with HSE06 for the band edges that are marked so", "program": "dft", "known_error": "Magnets with a gap are untested, and on ten faces of other crystals ionisation energies were on average 0.8 eV too low in r²SCAN and 0.4 eV off in HSE06, and up to 1.7 and 1.1 too low. No slab in those tests had a U."}, "notes": ["The slab was started in the crystal's magnetic order, and no other was tried at the face.", "The moments are sizes, for each element's outermost atoms, however deep those lie. Each is within a sphere whose radius is about 0.4 of its atom's shortest bond, so a change in that bond at the face changes the value by that alone.", "The cut breaks 12.6 Rb–Br (3.69 to 3.72 Å) bonds per nm², for the two new faces together.", "The slab is bare and stoichiometric. A learned potential (PET-OMat) chose its cut and starting positions, from which r²SCAN+U+rVV10 relaxed it, with its middle held. A reconstruction may have been missed.", "The values leave out spin–orbit coupling.", "The remaining notes are on the crystal's structure and ground state.", "The magnetic orders were compared without spin–orbit coupling, which is strong on W, and can change which is lowest.", "r²SCAN+U+rVV10 can choose the wrong magnetic order, or give one to a crystal that really has none.", "With a U, an order of the d orbitals can distort a crystal far more than it really does."], "caution": "Some of these results are doubtful; see the notes after them.", "structure": {"cell": {"a": 12.842, "b": 7.371, "c": 7.375, "beta": 124.73}, "sites": [["Rb", "4i", 0.2499, 0, 0.7493], ["W", "2a", 0, 0, 0], ["Br", "4i", 0.2426, 0, 0.2425], ["Br", "8j", 0.0002, 0.2444, 0.7558]], "relaxed_in": "r²SCAN+U+rVV10 (U = 3 eV on W)", "starting_structure": "a measured one from the Crystallography Open Database", "slab": {"atoms": 54, "thickness_A": 18.1, "surface_cell": {"a": 7.38, "b": 12.87, "gamma": 89.7}}}, "values": {"surface_energy_J_per_m2": 0.16, "ionisation_energy_eV": 6.05, "electron_affinity_eV": 4.59, "ionisation_energy_hse06_eV": 5.73, "electron_affinity_hse06_eV": 4.55, "gap_at_face_eV": 1.46, "tensile_surface_stress_averaged_over_directions_N_per_m": 0.1, "outer_atoms_move_out_from_slab_middle_A": {"Br": 0.02, "Rb": -0.24}, "moment_within_spheres_of_topmost_atoms_μB": {"W": 1.39}, "their_moment_within_spheres_in_the_crystal_μB": {"W": 1.39}}, "ground_state": {"method": "r²SCAN+U+rVV10", "program": "dft", "energy_above_hull_meV_per_atom": 0, "magnetic_order": "antiferromagnetic"}, "notes_on_the_results": {"notes": ["In HSE06 the crystal and the slab may have their open shells in different states, so its band edges are less sure.", "In the slab's middle, the orbitals that have a U started from the crystal's own filling. Near its faces they went on from a thinner slab's, which had started from that too. The free atoms were slightly shaken. Some or all of the outer W ions ended in another filling than the crystal's. The outer ions' other fillings weren't searched, and one may lie lower.", "The remaining notes are on the crystal's structure and ground state.", "The crystal's structure is within 0.1 Å of space group Fm-3m.", "The crystal's relaxation began in space group Fm-3m with 9 atoms in the primitive cell, and didn't keep that symmetry.", "The gap in r²SCAN+U+rVV10 may be too narrow, but a U on Mo or W can also open a gap in a crystal that is really a metal."]}, "run_times": {"this_property": ["The learned potential PET-OMat, first guess at the structure, which DFT may not use (18 atoms): 14 s on 4 vCPUs (Intel Xeon).", "The learned potential PET-OMat, screening and relaxations of candidate slabs, 3 runs (at most 96 atoms): from 96 s to 2.8 min (both of those: 1 face) on 16 vCPUs, summing to 7.0 min.", "r²SCAN+U+rVV10 relaxation in a fixed cell, 9 runs (spin-polarised): from 31 s (18 atoms, 24 k-points, 4 steps) to 6.8 min (36 atoms, 6 k-points, cell with vacuum, 5 steps) on 16 vCPUs (Intel Xeon), summing to 24 min.", "r²SCAN+U+rVV10 single point, 12 runs (spin-polarised): from 6 s (18 atoms, 24 k-points) to 2.2 min (54 atoms, 6 k-points, cell with vacuum) on 16 vCPUs, summing to 12 min.", "r²SCAN+U+rVV10 single point with band energies, 4 runs (spin-polarised): from 9 s (18 atoms, 18 k-points, bands at 1 k-point) to 5.3 min (54 atoms, 6 k-points, bands at 17 k-points, cell with vacuum) on 16 vCPUs, summing to 9.3 min.", "HSE06 single point with band energies, 2 runs (18 atoms, 18 k-points, bands at 2 k-points, spin-polarised): 47 to 69 s each on 32 vCPUs (Intel Xeon).", "PBEsol+U single point, 2 runs (18 atoms, 4 k-points, spin-polarised): 10 to 11 s each on 4 vCPUs (AMD EPYC).", "PBEsol+U search for the lowest filling of the orbitals (18 atoms, 4 k-points, spin-polarised, light settings): 70 s on 4 vCPUs (AMD EPYC).", "HSE06 single point, 3 runs (36 atoms, 2 k-points, spin-polarised, cell with vacuum): 33 to 43 min each on 16 vCPUs (Intel Xeon), summing to 1.8 h.", "Together these used 44 vCPU-hours.", "These runs were for 3 cuts of its faces together."]}}